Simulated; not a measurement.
{"formula": "CuBS2", "space_group": "I-42d", "property": "Bader charges", "method": {"name": "r²SCAN, with Bader's analysis of the density", "program": "our DFT code", "known_error": "In our tests on over 100 crystals, our DFT code's and VASP's mean charges of an element differed by 0.01 e in the median, and by about 0.3 e at most, in perchlorates, where our DFT code's match a calculation with all the electrons."}, "notes": ["A Bader charge is not an oxidation state: in a salt it's usually smaller, and in an alloy it also counts how the atoms share the space.", "Our own script averages the atoms' charges, and gives any maximum of the density on a bond between two like atoms of a non-metal or metalloid to those atoms.", "The remaining notes are on the crystal's structure and ground state.", "r²SCAN puts Cu's and Ag's filled d levels too high, so such a compound's gap is typically 0.6 to 1.1 eV too narrow, and can close."], "values": {"mean_charges_e": {"Cu": 0.53, "B": 1.58, "S": -1.06}, "mean_basin_volumes_Å3": {"Cu": 12.5, "B": 3.9, "S": 19.9}}, "structure": {"cell": {"a": 4.988, "c": 9.041}, "sites": [["Cu", "4a", 0, 0, 0], ["B", "4b", 0, 0, 0.5], ["S", "8d", 0.303, 0.25, 0.125]], "relaxed_in": "r²SCAN", "starting_structure": "a calculated one from the Materials Project"}, "ground_state": {"method": "r²SCAN", "program": "our DFT code", "energy_above_hull_meV_per_atom": 0, "magnetic_order": "none"}, "run_times": {"this_property": ["Our DFT code, r²SCAN single point with Bader charges (8 atoms, 400 k-points): 24 s on 4 vCPUs (Intel Xeon)."]}}